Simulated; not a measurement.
{"formula": "SbICl6", "space_group": "P-1", "property": "electric field gradients and quadrupole couplings", "method": {"name": "r²SCAN+rVV10", "program": "dft", "known_error": "In our tests on 74 crystals, 83 quadrupole couplings of various elements lay typically 10% from the measured ones, and within 25% four times in five, though small ones can be far off."}, "notes": ["The gradients are for atoms at rest. Vzz is the tensor's principal value of largest size. A coupling is the size of eQVzz/h, for the isotope's tabulated quadrupole moment Q (Stone, IAEA, INDC(NDS)-0833, 2021). A site's number counts its element's sites in the structure's order.", "Spin–orbit coupling is left out, which can move the gradients at and beside Sb and I. In our tests it moved some heavy elements' by next to nothing, and Bi's in Bi₂Se₃ by over half.", "The remaining notes are on the crystal's structure and ground state.", "The gap of a halide in r²SCAN+rVV10 is typically 25 to 35% too narrow, by our tests.", "With spin–orbit coupling a gap in r²SCAN+rVV10 is usually too narrow, so it needn't be nearer the real one than the gap without."], "caution": "The crystal's structure or ground state is in some doubt; see the notes after the results.", "values": {"sites": {"Sb": {"Vzz_1e21_V_per_m2": 18.7, "asymmetry": 0.08, "isotope": "121Sb", "quadrupole_coupling_size_MHz": 246, "highest_NQR_line_MHz": 73.6}, "I": {"Vzz_1e21_V_per_m2": 196, "asymmetry": 0.04, "isotope": "127I", "quadrupole_coupling_size_MHz": 3264, "highest_NQR_line_MHz": 979}, "Cl1": {"Vzz_1e21_V_per_m2": -20.9, "asymmetry": 0.74, "Vzz_axis": "at 89° to its shortest bond (to Sb)", "isotope": "35Cl", "quadrupole_coupling_size_MHz": 41.3, "highest_NQR_line_MHz": 22.4}, "Cl2": {"Vzz_1e21_V_per_m2": 27.9, "asymmetry": 0.13, "Vzz_axis": "towards a neighbouring Sb", "isotope": "35Cl", "quadrupole_coupling_size_MHz": 55.2, "highest_NQR_line_MHz": 27.7}, "Cl3": {"Vzz_1e21_V_per_m2": 27.1, "asymmetry": 0.14, "Vzz_axis": "towards a neighbouring Sb", "isotope": "35Cl", "quadrupole_coupling_size_MHz": 53.5, "highest_NQR_line_MHz": 26.9}}}, "structure": {"cell": {"a": 6.538, "b": 7.08, "c": 6.817, "alpha": 105.85, "beta": 93.8, "gamma": 120.81}, "sites": [["Sb", "1a", 0, 0, 0], ["I", "1g", 0, 0.5, 0.5], ["Cl", "2i", 0.1433, 0.7247, 0.8989], ["Cl", "2i", 0.2328, 0.2083, 0.7959], ["Cl", "2i", 0.346, 0.2343, 0.2897]], "relaxed_in": "r²SCAN+rVV10", "starting_structure": "a calculated one from the Alexandria database"}, "ground_state": {"method": "r²SCAN+rVV10", "program": "dft", "energy_above_hull_meV_per_atom": 38, "magnetic_order": "none"}, "notes_on_the_results": {"notes": ["By Löwdin's projections, Cl1's p orbital along the axis of Vzz holds 1.97 electrons, and the two across it 1.64 each on average; Cl2's p orbital along the axis of Vzz holds 1.47 electrons, and the two across it 1.95 each on average; Cl3's p orbital along the axis of Vzz holds 1.48 electrons, and the two across it 1.94 each on average. These counts move charge from anions to cations, so they compare only between sites with like neighbours, and to about 0.03 electron. In our tests such counts followed large changes of a gradient, but not always those of about 10%.", "The remaining notes are on the crystal's structure and ground state.", "The crystal's relaxation moved far from the starting structure."]}, "run_times": {"this_property": ["r²SCAN+rVV10 single point with electric field gradients (8 atoms, 180 k-points): 8 s on 16 vCPUs (Intel Xeon).", "r²SCAN+rVV10 single point (8 atoms, 180 k-points): 13 s on 16 vCPUs (Intel Xeon).", "Together these used 5.6 vCPU-minutes."]}}